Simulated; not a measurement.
{"formula": "CaAg2SiS4", "space_group": "I222", "property": "Bader charges", "method": {"name": "r²SCAN, with Bader's analysis of the density", "program": "our DFT code", "known_error": "In our tests on over 100 crystals, our DFT code's and VASP's mean charges of an element differed by 0.01 e in the median, and by about 0.3 e at most, in perchlorates, where our DFT code's match a calculation with all the electrons."}, "notes": ["A Bader charge is not an oxidation state: in a salt it's usually smaller, and in an alloy it also counts how the atoms share the space.", "Our own script averages the atoms' charges, and gives any maximum of the density on a bond between two like atoms of a non-metal or metalloid to those atoms.", "The remaining notes are on the crystal's structure and ground state.", "r²SCAN puts Cu's and Ag's filled d levels too high, so such a compound's gap is typically 0.6 to 1.1 eV too narrow, and can close."], "structure": {"cell": {"a": 6.815, "b": 7.096, "c": 7.027}, "sites": [["Ag", "4g", 0, 0.2876, 0], ["Ca", "2b", 0.5, 0, 0], ["Si", "2c", 0, 0, 0.5], ["S", "8k", 0.1801, 0.1734, 0.3242]], "relaxed_in": "r²SCAN", "starting_structure": "a calculated one, made by putting other elements into a structure from the Materials Project or the Crystallography Open Database and relaxing it with the learned potential PET-OMat"}, "values": {"mean_charges_e": {"Ag": 0.41, "Ca": 1.59, "Si": 2.69, "S": -1.27}, "mean_basin_volumes_Å3": {"Ag": 20.6, "Ca": 14.7, "Si": 5.6, "S": 27.1}}, "ground_state": {"method": "r²SCAN", "program": "our DFT code", "energy_above_hull_meV_per_atom": 32, "magnetic_order": "none"}, "run_times": {"this_property": ["Our DFT code, r²SCAN single point with Bader charges (8 atoms, 6×6×6 k-mesh): 17 s on 4 vCPUs (AMD EPYC)."]}}